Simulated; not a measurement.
{"formula": "GdRh", "space_group": "Pm-3m", "property": "sound speeds, the Debye temperature, and rough estimates of the thermal conductivity", "method": {"name": "Christoffel's equation for sound, starting from the crystal as relaxed in PBE", "program": "dft", "run_in": "PBE", "by_quantity": ["Debye temperature, longitudinal speed of sound, transverse speed of sound: PBE, from the elastic constants"], "in_general": "The elastic constants, from strained cells in the ground state's own method, give the speeds and the Debye temperature. Cahill's model gives the conductivity of a glass, and Slack's formula a rough one for the crystal, with no scattering calculated and the anharmonicity guessed from Poisson's ratio. In our test on 51 measured crystals, with r²SCAN's elastic constants, Slack's was typically off by a factor of 2.6, either way. The ground state's own program gives the stresses. Our own scripts fit the elastic constants to them, and apply the published formulas."}, "values": {"longitudinal_sound_speed_of_a_polycrystal_in_km/s": 3.65, "shear_sound_speed_of_a_polycrystal_in_km/s": 1.6, "Debye_mean_of_the_sound_speeds_in_km/s": 1.81, "highest_sound_speed_in_any_direction_in_km/s": 3.68, "lowest_sound_speed_in_any_direction_in_km/s": 1.54, "acoustic_impedance_of_a_polycrystal_in_MRayl": 38.0, "Debye_temperature_from_the_elastic_constants_in_K": 196, "least_lattice_thermal_conductivity_at_300_K_by_Cahill's_model_in_W/(m_K)": 0.48, "lattice_thermal_conductivity_at_300_K_by_Slack's_formula_in_W/(m_K)": null}, "structure": {"cell": {"a": 3.463}, "sites": [["Gd", "1a", 0, 0, 0], ["Rh", "1b", 0.5, 0.5, 0.5]], "relaxed_in": "PBE", "starting_structure": "a measured one from the Crystallography Open Database"}, "notes_on_the_results": {"notes": ["Sound, from the elastic constants by the DFT code's PBE: in a polycrystal 3.65 km/s lengthwise and 1.60 in shear, from a bulk modulus of 103 GPa, a shear modulus of 26.7 GPa and a density of 10.40 g/cm³. Its acoustic impedance is 38.0 MRayl.", "The three waves' speeds in km/s are 3.62, 1.64 and 1.64 along a. Over all directions they range from 1.54 to 3.68.", "Debye temperature: 196 K, from a mean speed of 1.81 km/s, which is over the single crystal's directions and weights the slowest waves most.", "Cahill's model gives 0.48 W/(m K) at 300 K for the conductivity that its lattice would have as a glass, which is roughly the least that it could have.", "In PBE it is a metal, whose electrons carry and scatter heat, so Slack's estimate is left out."]}, "run_times": {"this_calculation": ["PBE relaxation in a fixed cell for the elastic constants, 3 runs (2 atoms, 24×24×24 k-mesh, spin-polarised, 1 step): 5 to 23 s each on 16 vCPUs (AMD EPYC), summing to 51 s."]}}